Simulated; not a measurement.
{"formula": "K3Rh(C2O4)2Cl2·4H2O", "space_group": "C2/m", "property": "elastic stiffness", "method": {"name": "r²SCAN, from the stresses under strains of about 1% with the atoms relaxed, at 0 K", "program": "dft", "known_error": "In our tests of r²SCAN on semiconductors and insulators without moments, the bulk modulus was typically 6% from the measured one (167 crystals), and the shear modulus 4%, mostly too high (57)."}, "notes": ["The constants are the independent ones, in Voigt's notation, with x along a and y in the plane of a and b.", "The first three moduli are a polycrystal's, as Hill's means of Reuss's and Voigt's bounds, and they give the sound speeds and the Debye temperature. The hydrostatic bulk modulus is a single crystal's, in the limit of zero pressure. The minimum conductivity is Cahill's estimate of what vibrations alone would carry in the same solid fully disordered, at high temperature, and isn't the crystal's.", "An elastically stable crystal can still have unstable vibrations.", "The remaining notes are on the crystal's structure and ground state.", "In our tests on compounds of Rh, Ir, Pd, Pt or Au with oxygen or a halogen, the gap in r²SCAN was typically 30 to 50% narrower than HSE06's, which may itself be too wide."], "structure": {"cell": {"a": 11.627, "b": 11.736, "c": 6.251, "beta": 116.91}, "sites": [["K", "2a", 0, 0, 0], ["K", "4h", 0, 0.2673, 0.5], ["Rh", "2b", 0, 0.5, 0], ["H", "8j", 0.131, 0.2454, 0.0864], ["H", "8j", 0.2127, 0.1586, 0.0316], ["C", "8j", 0.2307, 0.434, 0.392], ["O", "8j", 0.1281, 0.1934, 0.9629], ["O", "8j", 0.1234, 0.387, 0.2414], ["O", "8j", 0.1735, 0.1182, 0.4692], ["Cl", "4i", 0.364, 0, 0.1868]], "relaxed_in": "r²SCAN", "starting_structure": "a calculated one from the Materials Project"}, "values": {"bulk_modulus_GPa": 23.8, "shear_modulus_GPa": 11.2, "young_modulus_GPa": 29.0, "poisson_ratio": 0.3, "elastically_stable": true, "elastic_constants_GPa": {"C11": 30.7, "C12": 20.9, "C13": 17.5, "C22": 45.3, "C23": 13.9, "C33": 40.3, "C44": 10.2, "C55": 13.1, "C66": 14.2, "C15": 3.3, "C25": 1.7, "C35": 5.9, "C46": 2.0}, "density_g_per_cm3": 2.35, "hydrostatic_bulk_modulus_GPa": 23.0, "bulk_modulus_bounds_GPa": [23.0, 24.5], "shear_modulus_bounds_GPa": [10.6, 11.8], "universal_anisotropy_index": 0.64, "bulk_over_shear_modulus": 2.13, "young_moduli_along_x_y_z_GPa": [17.6, 30.9, 28.9], "linear_compressibilities_along_x_y_z_per_TPa": [19.1, 9.07, 15.3], "longitudinal_sound_speed_km_per_s": 4.05, "transverse_sound_speed_km_per_s": 2.18, "mean_sound_speed_km_per_s": 2.43, "debye_temperature_K": 310, "minimum_lattice_thermal_conductivity_W_per_m_K": 0.86}, "ground_state": {"method": "r²SCAN", "program": "dft", "energy_above_hull_meV_per_atom": 53, "magnetic_order": "none"}, "run_times": {"this_property": ["r²SCAN relaxation in a fixed cell for the elastic constants, 9 runs (30 atoms, 60 k-points): from 12 s (2 steps) to 34 s (7 steps) on 16 vCPUs (AMD EPYC), summing to 3.7 min."]}}